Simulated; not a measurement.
{"formula": "K3HoBi2Se6", "space_group": "C2/m", "property": "band gap", "method": {"name": "HSE06, without phonons or spin–orbit coupling, but for the values that name the coupling", "program": "Our DFT code (and our DFT code for the ground state's spin–orbit coupling)", "known_error": "In our tests on 56 compounds of Tl, Pb or Bi, HSE06 without spin–orbit coupling missed the measured gap by 0.5 eV on average, and was usually too wide."}, "notes": ["Real 4f levels can lie within the gap, and absorb light below it.", "In our tests on 16 gaps under 4 eV, HSE06 with the coupling was 0.2 eV narrower than measured on average, and it can be 1 eV narrower in an ionic crystal.", "Coordinates of k are in the reciprocal axes of the conventional cell.", "The remaining notes are on the crystal's structure and ground state.", "Ho is calculated as trivalent, with its 4f electrons held in the core, so their moment and levels are left out. Its PAW file is pslibrary's, regenerated with an added f projector that was set by agreement with VASP."], "structure": {"cell": {"a": 7.331, "b": 12.695, "c": 7.957, "beta": 107.88}, "sites": [["K", "2a", 0, 0, 0], ["K", "4g", 0, 0.3298, 0], ["Ho", "2d", 0, 0.5, 0.5], ["Bi", "4h", 0, 0.1662, 0.5], ["Se", "4i", 0.2462, 0, 0.7129], ["Se", "8j", 0.2329, 0.3375, 0.7116]], "relaxed_in": "r²SCAN+rVV10", "starting_structure": "a calculated one from the Alexandria database"}, "values": {"band_gap_eV": 2.48, "gap_type": "indirect", "valence_top_at": "zone-boundary point k = (0.5, 0.5, 0)", "conduction_bottom_at": "zone-boundary point k = (0, 0, 0.5)", "least_direct_gap_eV": 2.55, "least_direct_gap_at": "zone-boundary point k = (0, 0, 0.5)", "band_gap_with_spin_orbit_eV": 1.89, "least_direct_gap_with_spin_orbit_eV": 1.97}, "ground_state": {"method": "r²SCAN+rVV10", "program": "Our DFT code, and our DFT code for spin–orbit coupling", "energy_above_hull_meV_per_atom": 0, "band_gap_eV": 2.19, "band_gap_with_spin_orbit_eV": 1.6, "magnetic_order_without_4f_moments": "none"}, "notes_on_the_results": {"notes": ["The gap with spin–orbit coupling is HSE06's, less the 0.59 eV that the coupling takes from the gap in r²SCAN+rVV10 on this structure. That is only an estimate. The least direct gap with it is estimated in the same way. HSE06 itself wasn't run with the coupling, which the build that ran it can't add with 4f electrons in the core.", "The remaining notes are on the crystal's structure and ground state.", "The earlier builds can't add it with PAW files that hold 4f electrons in the core. The two runs' gaps are 1.59 eV with the coupling and 2.19 eV without it, and the gap that is given adds that change to the ground state's own."]}, "run_times": {"this_property": ["Our DFT code, HSE06 single point with band energies (12 atoms, 30 k-points, bands at 5 k-points): 4.5 min on 16 vCPUs (Intel Xeon)."]}}